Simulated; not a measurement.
{"formula": "In3SnBi2", "space_group": "C2/c", "property": "Bader charges", "method": {"name": "r²SCAN+rVV10, with Bader's analysis of the density", "program": "our DFT code", "known_error": "In our tests on over 100 crystals, our DFT code's and VASP's mean charges of an element differed by 0.01 e in the median, and by about 0.3 e at most, in perchlorates, where our DFT code's match a calculation with all the electrons."}, "notes": ["Sites are numbered by element in the order of the structure's list, and are given only where an element's atoms differ by 0.05 e or more.", "A Bader charge is not an oxidation state: in a salt it's usually smaller, and in an alloy it also counts how the atoms share the space.", "Our own script averages the atoms' charges, and gives any maximum of the density on a bond between two like atoms of a non-metal or metalloid to those atoms.", "Electrons between the atoms, as in an electride, count as an atom's unless the density has a maximum there.", "The values leave out spin–orbit coupling."], "caution": "The crystal's structure or ground state is in some doubt; see the notes after the results.", "values": {"mean_charges_e": {"In": 0.16, "Sn": -0.08, "Bi": -0.2}, "charges_of_unlike_sites_e": {"In1": 0.21, "In2": 0.14}, "mean_basin_volumes_Å3": {"In": 26.9, "Sn": 28.7, "Bi": 32.4}}, "structure": {"cell": {"a": 7.052, "b": 9.931, "c": 9.964, "beta": 93.53}, "sites": [["In", "4e", 0, 0.1361, 0.25], ["In", "8f", 0.2274, 0.3984, 0.032], ["Sn", "4e", 0, 0.532, 0.25], ["Bi", "8f", 0.1655, 0.1704, 0.6205]], "relaxed_in": "r²SCAN+rVV10", "starting_structure": "a calculated one from the Alexandria database"}, "ground_state": {"method": "r²SCAN+rVV10", "program": "our DFT code", "energy_above_hull_meV_per_atom": 109, "magnetic_order": "none"}, "notes_on_the_results": {"notes": ["The remaining notes are on the crystal's structure and ground state.", "The crystal's relaxation moved far from the starting structure."]}, "run_times": {"this_property": ["Our DFT code, r²SCAN+rVV10 single point with Bader charges (12 atoms, 252 k-points): 21 s on 16 vCPUs (Intel Xeon)."]}}